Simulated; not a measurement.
{"formula": "TlBiPo2", "space_group": "R-3m", "property": "refractive index and optical absorption", "method": {"name": "r²SCAN+rVV10 by independent particles, moved to HSE06's gap, without excitons, local fields, phonons or spin–orbit coupling", "program": "dft"}, "notes": ["The remaining notes are on the crystal's structure and ground state.", "Nearly all the compounds of Po from which the hull is built are copies of like elements' compounds, so a missing competing phase is likelier than usual.", "Without spin–orbit coupling, the gap in r²SCAN+rVV10 of a compound of Pb, Bi or Po can be far wider than the real one, as it is in PbTe and Bi₂Te₃."], "caution": "Some of these results are doubtful; see the notes after them.", "values": {"refractive_index_at_589_nm": null, "onset_of_direct_absorption_at_1_per_μm_eV": null}, "structure": {"cell": {"a": 4.625, "c": 23.704}, "sites": [["Tl", "3a", 0, 0, 0], ["Bi", "3b", 0, 0, 0.5], ["Po", "6c", 0, 0, 0.2435]], "relaxed_in": "r²SCAN+rVV10", "starting_structure": "a guess, made by putting other elements into another crystal's structure, with its cell estimated from like compounds, by learned potentials and a fit to DFT's volumes"}, "ground_state": {"method": "r²SCAN+rVV10", "program": "dft", "energy_above_hull_meV_per_atom": 0, "magnetic_order": "none"}, "notes_on_the_results": {"notes": ["The unshifted direct gap is under 0.15 eV. The dipoles grow as one over that gap, and a shift doesn't shrink them, so the absorption near the edge can be far too high. So none of the figures in these notes is given as a value.", "Optical spectrum by independent particles, in the DFT code with r²SCAN+rVV10, without excitons, local fields, phonons or spin–orbit coupling. Every transition is moved up by 0.06 eV, which makes the least direct gap 0.19 eV, as in HSE06. The band gap in HSE06 is 0.11 eV, and without phonons nothing is absorbed between the two.", "The transition across r²SCAN+rVV10's least direct gap, at Γ, is allowed: its Kane energy 2|p|²/m is 1.14 eV, as a mean over polarisations (0.00 across c and 3.4 along c).", "Averaged over polarisations, absorption reaches 1 per μm (10⁴ cm⁻¹) at 0.67 eV, which is 0.56 eV above the band gap of 0.11 eV, and 10 per μm at 1.11 eV. At 589 nm (2.10 eV) it is 143 per μm. Direct absorption that is under 1 per μm, but can still matter in a thick piece, begins at the least direct gap of 0.19 eV.", "The polarisations' onsets lie close together: their spread, from where one reaches 1 per μm to where all do, is 0.01 eV.", "Up to 7 eV, the mean ε₂, smoothed by 0.1 eV, has peaks of 101 at 1.8 eV and 2.8 at 5.8 eV.", "With the ions held, the mean permittivity is 35.95 in the static limit, for a long-wave index of 6.00 and a birefringence of 0.038. At 589 nm the mean refractive index is 3.82 (3.70 across c and 4.05 along c), with a birefringence of 0.357. That photon's energy lies above the direct gap, so the index there is the real part of a complex one, and can change fast with the wavelength. The mean index doesn't rise from 656 nm to 486, where it is 5.78 and 2.06, so it has no Abbe number.", "Sunlight (AM1.5G) offers 69.0 mA/cm² above the band gap of 0.11 eV, of which a film 500 nm thick on a mirror, with no reflection at its front, absorbs 63.0 by direct transitions. With only the radiative loss of a perfect absorber with that gap, the film's efficiency would be 0.2%.", "With Tl, Bi and Po, spin–orbit coupling could lower the edge by anything from almost nothing to about 1.2 eV, and no value from this spectrum is corrected for that.", "The remaining notes are on the crystal's structure and ground state.", "Spin–orbit coupling takes the ground state's density of states at the Fermi level from 0.00 to 0.04 per eV per atom."], "on_the_method": {"known_error": "Our tests don't cover a spectrum that fails its checks."}}, "run_times": {"this_property": ["HSE06 single point with band energies, 4 runs (4 atoms, 108 k-points, bands at 3 k-points): 15 to 45 s each on 16 vCPUs, summing to 1.8 min.", "r²SCAN+rVV10 single point with independent-particle optics, 2 runs (4 atoms, 256 k-points): 19 s (1 k-point for the optics, 7 empty bands) and 20 min (26 empty bands, k·p interpolation between the k-points) on 4 vCPUs (Intel Xeon).", "Together these used 1.8 vCPU-hours."]}}